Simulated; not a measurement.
{"formula": "La3NiGeS7", "space_group": "P1", "property": "relaxed structure and formation energy", "method": {"name": "r²SCAN", "program": "dft", "known_error": "On compounds other than oxides and halides in our tests, it missed measured formation enthalpies by 0.06 eV per atom and volumes by 1.6% on average. Its competing phases and elements may have used any of our builds. Put on one zero, their energies agreed within 0.13 meV per atom in nine of ten, but about one magnetic run in fifty ended in another state."}, "notes": ["A learned potential took the relaxation's first steps, and DFT finished it. No distortion of lower symmetry was looked for, except any that an order of spins or orbitals brings, so the crystal may be unstable against one.", "The hull is built from a list of measured and predicted phases of these elements, in the same method. Most of those were relaxed by a learned potential and then loosely by DFT, which in a few left the potential's cell as it was.", "In our tests the cohesive energies of 22 transition metals missed by 0.4 eV per atom on average, and a compound carries its elements' errors in proportion.", "A label such as La1 counts that element's sites, in the structure's order.", "Its gap is called direct or indirect in the zone of the magnetic cell, which is twice as large as the crystal's primitive cell and folds its bands.", "r²SCAN can choose the wrong magnetic order, or give one to a crystal that really has none."], "caution": "Some of these results are doubtful; see the notes after them.", "values": {"formation_energy_eV_per_atom": -1.762, "energy_above_hull_meV_per_atom": 15, "cohesive_energy_eV_per_atom": 5.18, "band_gap_eV": 0.32, "gap_is_direct": false, "least_direct_gap_eV": 0.36, "density_g_per_cm3": 4.67, "volume_Å3_per_atom": 22.91, "magnetic_order": "antiferromagnetic", "kind_of_order_is_decided_in_this_method": true, "net_moment_μB_per_formula_unit": 0.0, "dimensions_of_bonding": 3, "is_polar": true, "nearest_neighbours_Å": {"Ge–S": 2.18, "Ni–S": 2.24, "La–S": 2.85}, "neighbours": {"La1, La2, La3, La4, La5 and La6": "8 S at 2.85 to 3.23 Å and 1 Ni at 3.20 to 3.32 Å", "Ni1 and Ni2": "3 S at 2.24 to 2.25 Å, 1 Ni at 2.51 Å and 3 La at 3.20 to 3.32 Å", "Ge1 and Ge2": "4 S at 2.18 to 2.23 Å [GeS₄ tetrahedron, angles 105 to 114°]", "S1, S2, S3, S8, S9 and S10": "1 Ni at 2.24 to 2.25 Å and 4 La at 2.85 to 3.23 Å", "S4, S5, S6, S7, S11, S12, S13 and S14": "1 Ge at 2.18 to 2.23 Å and 3 La at 2.91 to 3.12 Å"}, "shortest_distances_of_other_pairs_Å": {"La–Ge": 3.72}, "lowest_mixture_of_other_formulas": [{"formula": "La6NiGe2S14", "space_group": "P3", "share_of_atoms": 0.863, "formation_energy_eV_per_atom": -1.844, "structure_is_by_analogy": true}, {"formula": "Ni5GeS2", "space_group": "I4/mmm", "share_of_atoms": 0.067, "formation_energy_eV_per_atom": -0.376, "structure_is_by_analogy": true}, {"formula": "La2S3", "space_group": "Pnma", "share_of_atoms": 0.062, "formation_energy_eV_per_atom": -2.517, "structure_is_from": "the Materials Project"}, {"formula": "NiS", "space_group": "P6_3/mmc", "share_of_atoms": 0.008, "formation_energy_eV_per_atom": -0.486}], "energy_above_that_mixture_meV_per_atom": 15}, "structure": {"cell": {"a": 5.9, "b": 10.365, "c": 10.368, "alpha": 60.11, "beta": 89.91, "gamma": 89.92}, "sites": [["La", "1a", 0, 0, 0], ["La", "1a", 0, 0.8979, 0.5207], ["La", "1a", 0.4937, 0.5381, 0.747], ["La", "1a", 0.4951, 0.6458, 0.2336], ["La", "1a", 0.4977, 0.1291, 0.6435], ["La", "1a", 0.9994, 0.4174, 0.1039], ["Ni", "1a", 0.5653, 0.7673, 0.8746], ["Ni", "1a", 0.9905, 0.7728, 0.8752], ["Ge", "1a", 0.418, 0.1056, 0.2084], ["Ge", "1a", 0.9111, 0.4384, 0.5416], ["S", "1a", 0.0112, 0.6132, 0.7884], ["S", "1a", 0.0123, 0.6848, 0.1215], ["S", "1a", 0.013, 0.0182, 0.7149], ["S", "1a", 0.2683, 0.1864, 0.3525], ["S", "1a", 0.2702, 0.2492, 0.983], ["S", "1a", 0.2702, 0.8805, 0.2886], ["S", "1a", 0.2816, 0.4382, 0.5412], ["S", "1a", 0.5161, 0.9271, 0.9594], ["S", "1a", 0.517, 0.525, 0.0356], ["S", "1a", 0.5183, 0.8604, 0.6295], ["S", "1a", 0.7645, 0.358, 0.3971], ["S", "1a", 0.7642, 0.6637, 0.4616], ["S", "1a", 0.7652, 0.2937, 0.767], ["S", "1a", 0.7876, 0.1048, 0.2079]], "relaxed_in": "r²SCAN", "before_relaxation": {"source": "a guess, made by putting other elements into another crystal's structure, and relaxing or resizing it with learned potentials", "space_group": "P6_3", "cell": {"a": 10.38, "c": 5.898}, "sites": [["La", "6c", 0.1238, 0.3554, 0], ["Ni", "2a", 0, 0, 0.4802], ["Ge", "2b", "1/3", "2/3", 0.5838], ["S", "2b", "1/3", "2/3", 0.2141], ["S", "6c", 0.0846, 0.2435, 0.4864], ["S", "6c", 0.1089, 0.5872, 0.7316]]}}, "notes_on_the_results": {"notes": ["The crystal's relaxation began in space group P6_3 with 24 atoms in the primitive cell, and didn't keep that symmetry.", "Through its 8 S, each La shares faces with 2 La, edges with 4 La, 1 Ni and 1 Ge, and corners with 6 La, 2 Ni and 2 Ge. Through its 3 S, each Ni shares edges with 3 La, and corners with 6 La. Through its 4 S, each Ge shares edges with 3 La, and corners with 6 La.", "The formation energy is relative to double hcp La, ferromagnetic fcc Ni, diamond Ge and orthorhombic S₈.", "No other structure of this formula was found to lie lower.", "Without a U, the gap in r²SCAN of a compound with moments on an open d shell can be several times too narrow."]}, "run_times": {"relaxation_and_ground_state": ["The learned potential PET-OMat, first guess at the structure, which DFT may not use (24 atoms): 11 s on 4 vCPUs (AMD EPYC).", "r²SCAN single point (24 atoms, 36 k-points, spin-polarised): 2.0 min on 4 vCPUs (AMD EPYC).", "r²SCAN single point, 6 runs (spin-polarised): from 29 s (24 atoms, 45 k-points, light settings) to 1.9 min (24 atoms, 225 k-points) on 16 vCPUs (AMD EPYC), summing to 7.0 min.", "r²SCAN relaxation (24 atoms, 112 k-points, spin-polarised, 7 steps): 6.0 min on 16 vCPUs (AMD EPYC).", "r²SCAN single point, 14 runs: from 11 s (24 atoms, 112 k-points, light settings) to 5.3 min (48 atoms, 64 k-points, spin-polarised, light settings) on 16 vCPUs (AMD EPYC), summing to 31 min.", "r²SCAN relaxation, 5 runs (spin-polarised): from 1.9 min (24 atoms, 180 k-points, 2 steps) to 4.1 min (48 atoms, 24 k-points, 6 steps) on 16 vCPUs (AMD EPYC), summing to 15 min.", "r²SCAN single point with band energies, 2 runs (48 atoms, 48 k-points, spin-polarised): 4.3 min (bands at 30 k-points) and 9.2 min (bands at 104 k-points) on 16 vCPUs (AMD EPYC).", "Together these used 19 vCPU-hours."]}}